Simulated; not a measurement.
{"material": "amorphous Al₀.₉Ba₀.₁O₁.₄₅ on GaSb", "family": "amorphous insulators on silicon, germanium and other cubic channels", "design": {"channel": "GaSb", "host": "Al", "guest": "Ba", "share": 0.1, "nitrogen": 0}, "what": "one cell of amorphous Al₀.₉Ba₀.₁O₁.₄₅", "formula": "Al44Ba5O71", "method": "Quenched from the melt with the learned potential PET-MAD, which also gave the vibrations, and relaxed with its cell in r²SCAN (our DFT code). The gap with vibrations is from one snapshot, so its difference from the gap at rest is noisy. A gap is at Γ. It passes over one filled level for every 20 anions, and up to as many empty ones that are spread over fewer than ten atoms. Our DFT code is version 0.2.0, and VASP is version 6.6.1, in our patched build r10. PET-MAD gives forces in two ways, as the gradient of its energy and by a quicker direct prediction, which needn't agree with it. This cell was quenched with the gradient, and the glasses in the method's own check against measurements with the direct forces. The optical permittivity is from r²SCAN in VASP.", "check_against_measurements": {"summary": "This method failed its check, against internal photoemission from one group on 12 channels and photoemission from seven groups on silicon. Between channels, a change in the insulator's conduction edge over the channel's valence edge was 0.68 eV off (root mean square), where 0.5 was allowed and predicting no change gives 0.70. A change of insulator was 0.69 eV off for electrons, against 0.64, and 0.87 for holes, against 0.92. Without silica, both were about twice as far off as predicting no change. Against internal photoemission, the conduction edges of insulators other than silica lay 0.5 eV too low on silicon, on average, and 0.5 eV too high on germanium. Barriers for holes were 0.7 eV too high on average, and Al₂O₃'s and HfO₂'s on silicon 0.9 to 2.3 eV too high. Nine of the alloy channels weren't compared, SiGe among them. The channel's gap, which the barrier for electrons subtracts, is unchecked, as are the density, the permittivity and the bonds.", "properties": {}}, "caveats": ["By our own rule, a cell is partly crystallised if its cations' strongest Bragg peak is over half a perfect crystal's. Glassy ones have 0.15 to 0.4 of it, and some lie between.", "The hybrid's gaps of these glasses can miss those of real films by about 2 eV either way. Silica's is 9.9 eV against a measured 8.9 (Afanas'ev and Stesmans, 2000)."], "quench_ps": 13.8, "partly_crystallised": false, "density_g_cm3": 3.097, "optical_permittivity_zz": 2.622, "gap_ev": {"r2scan": 4.229, "hse06": 5.273, "dielectric_dependent_pbe0": 7.311, "dielectric_dependent_pbe0_with_vibrations": 6.788}, "cations": {"Al": {"anions_around": 4.227, "median_bond_angstrom": 1.781}, "Ba": {"anions_around": 7.0, "median_bond_angstrom": 2.749}}, "largest_force_left_ev_angstrom": 0.061, "structure_from_learned_potential": {"lattice_angstrom": [[11.769, 0.0, 0.0], [0.0, 11.769, 0.0], [0.0, 0.0, 11.769]], "sites_fractional": [["O", 0.7899, 0.8046, 0.7466], ["O", 0.2221, 0.2657, 0.7556], ["Ba", 0.2166, 0.0772, 0.4444], ["O", 0.0059, 0.2477, 0.3715], ["O", 0.4003, 0.4834, 0.4392], ["Al", 0.1018, 0.0044, 0.6917], ["Al", 0.9028, 0.4863, 0.6206], ["O", 0.0564, 0.0869, 0.9659], ["O", 0.6464, 0.145, 0.2711], ["Ba", 0.4022, 0.8421, 0.6654], ["O", 0.1623, 0.9188, 0.5832], ["O", 0.2008, 0.715, 0.6654], ["Al", 0.6383, 0.8679, 0.2348], ["O", 0.1308, 0.4415, 0.1186], ["Al", 0.0409, 0.7424, 0.9418], ["O", 0.2959, 0.9076, 0.2568], ["Al", 0.5791, 0.6129, 0.2746], ["O", 0.1933, 0.4796, 0.697], ["O", 0.4293, 0.3896, 0.7727], ["Al", 0.5343, 0.1224, 0.8192], ["Al", 0.2801, 0.4014, 0.7768], ["Al", 0.934, 0.1658, 0.9977], ["Al", 0.7101, 0.7187, 0.6577], ["Al", 0.3987, 0.162, 0.0229], ["Al", 0.9883, 0.3639, 0.451], ["O", 0.6194, 0.6338, 0.7553], ["O", 0.6537, 0.1469, 0.9142], ["O", 0.8751, 0.6292, 0.3712], ["Al", 0.7045, 0.5071, 0.7296], ["O", 0.8242, 0.4399, 0.2486], ["Ba", 0.12, 0.7945, 0.2321], ["O", 0.5713, 0.1995, 0.6995], ["O", 0.2163, 0.0221, 0.8003], ["Al", 0.9945, 0.1654, 0.2537], ["O", 0.4528, 0.6815, 0.3164], ["Al", 0.6016, 0.9266, 0.4776], ["Ba", 0.8195, 0.6476, 0.1361], ["O", 0.1071, 0.8764, 0.9567], ["O", 0.0106, 0.5887, 0.5961], ["O", 0.6666, 0.7279, 0.2479], ["Al", 0.136, 0.2809, 0.6273], ["Al", 0.3011, 0.1387, 0.7541], ["Al", 0.5472, 0.3454, 0.694], ["Al", 0.7901, 0.5079, 0.3765], ["O", 0.9024, 0.4664, 0.0174], ["Al", 0.9251, 0.3963, 0.88], ["O", 0.9361, 0.2435, 0.1264], ["O", 0.4842, 0.3173, 0.5413], ["O", 0.2617, 0.3327, 0.2923], ["O", 0.0106, 0.3596, 0.6017], ["Al", 0.9666, 0.9584, 0.9175], ["O", 0.4944, 0.8888, 0.2182], ["Al", 0.574, 0.3835, 0.1368], ["Al", 0.5307, 0.9088, 0.9172], ["Al", 0.7048, 0.2881, 0.9227], ["O", 0.8597, 0.2647, 0.9063], ["O", 0.5242, 0.9804, 0.7875], ["O", 0.6016, 0.5245, 0.1621], ["O", 0.7851, 0.5925, 0.6263], ["O", 0.4196, 0.1798, 0.4086], ["Al", 0.6975, 0.0267, 0.0134], ["Al", 0.3511, 0.3281, 0.4339], ["O", 0.3993, 0.1636, 0.8697], ["Al", 0.1751, 0.7784, 0.5346], ["O", 0.0712, 0.3922, 0.9164], ["O", 0.9786, 0.9735, 0.7698], ["O", 0.0978, 0.1354, 0.6247], ["O", 0.2345, 0.2965, 0.5176], ["O", 0.9079, 0.8164, 0.9479], ["O", 0.7077, 0.3327, 0.067], ["Al", 0.0029, 0.614, 0.4433], ["O", 0.6397, 0.8208, 0.5766], ["O", 0.3972, 0.1345, 0.1873], ["O", 0.5138, 0.3351, 0.2634], ["Al", 0.753, 0.0456, 0.2763], ["Al", 0.5104, 0.1913, 0.2881], ["O", 0.2995, 0.7449, 0.4479], ["O", 0.618, 0.4514, 0.6167], ["Al", 0.8436, 0.3669, 0.1266], ["O", 0.6817, 0.9073, 0.9262], ["O", 0.4854, 0.3069, 0.0248], ["O", 0.0743, 0.7414, 0.4333], ["O", 0.4587, 0.9047, 0.4505], ["O", 0.0464, 0.661, 0.0677], ["Al", 0.3902, 0.9758, 0.1535], ["Al", 0.1173, 0.6028, 0.7081], ["O", 0.6946, 0.9317, 0.36], ["Al", 0.1844, 0.0055, 0.9476], ["Al", 0.0483, 0.523, 0.0115], ["Al", 0.4015, 0.8291, 0.3385], ["Al", 0.5451, 0.4499, 0.4845], ["O", 0.6375, 0.5284, 0.3943], ["O", 0.717, 0.9631, 0.1483], ["O", 0.6074, 0.0629, 0.5342], ["Al", 0.7715, 0.7926, 0.8903], ["Al", 0.1905, 0.3586, 0.0048], ["O", 0.1376, 0.1262, 0.2281], ["O", 0.8492, 0.0449, 0.9784], ["Al", 0.3383, 0.6111, 0.3819], ["O", 0.2921, 0.4295, 0.9259], ["O", 0.3726, 0.1021, 0.6311], ["O", 0.3019, 0.0174, 0.0342], ["O", 0.5073, 0.5374, 0.9539], ["O", 0.5131, 0.0192, 0.026], ["Al", 0.2545, 0.2101, 0.202], ["Al", 0.5692, 0.6549, 0.9], ["O", 0.4796, 0.7752, 0.8977], ["O", 0.8576, 0.4547, 0.7634], ["O", 0.7066, 0.6798, 0.9556], ["Al", 0.1684, 0.4558, 0.2701], ["O", 0.2363, 0.5849, 0.2806], ["O", 0.6518, 0.3818, 0.8181], ["Al", 0.4924, 0.1565, 0.5557], ["Al", 0.4442, 0.415, 0.9247], ["Ba", 0.7596, 0.0115, 0.6922], ["O", 0.2602, 0.24, 0.0547], ["O", 0.0616, 0.6217, 0.8549], ["O", 0.0632, 0.4793, 0.3812], ["O", 0.8538, 0.4278, 0.4854], ["O", 0.8975, 0.0582, 0.2718]]}, "structure_after_r2scan": {"lattice_angstrom": [[11.705, 0.458, 0.093], [0.458, 11.841, 0.071], [0.093, 0.071, 11.66]], "sites_fractional": [["O", 0.807, 0.7874, 0.7452], ["O", 0.2267, 0.2692, 0.7637], ["Ba", 0.2206, 0.0835, 0.4499], ["O", 0.9981, 0.2347, 0.3826], ["O", 0.393, 0.484, 0.4345], ["Al", 0.106, 0.012, 0.698], ["Al", 0.8998, 0.483, 0.6191], ["O", 0.06, 0.08, 0.9738], ["O", 0.6489, 0.1282, 0.2493], ["Ba", 0.4036, 0.8432, 0.6751], ["O", 0.1585, 0.9228, 0.585], ["O", 0.184, 0.7133, 0.6715], ["Al", 0.6319, 0.8622, 0.2297], ["O", 0.1298, 0.4413, 0.1173], ["Al", 0.0494, 0.7416, 0.9435], ["O", 0.2832, 0.9136, 0.2772], ["Al", 0.5672, 0.6088, 0.2647], ["O", 0.1881, 0.4746, 0.6922], ["O", 0.4295, 0.389, 0.7724], ["Al", 0.5421, 0.1243, 0.8174], ["Al", 0.2804, 0.4017, 0.7785], ["Al", 0.9355, 0.1659, 0.0063], ["Al", 0.7169, 0.7165, 0.6605], ["Al", 0.4139, 0.1639, 0.0231], ["Al", 0.9898, 0.3593, 0.4502], ["O", 0.6237, 0.6423, 0.7592], ["O", 0.6651, 0.1512, 0.9032], ["O", 0.8683, 0.6326, 0.3752], ["Al", 0.6953, 0.5062, 0.7238], ["O", 0.8147, 0.4544, 0.2443], ["Ba", 0.1161, 0.7994, 0.2355], ["O", 0.5738, 0.1972, 0.6923], ["O", 0.2258, 0.0177, 0.8037], ["Al", 0.9916, 0.1613, 0.2583], ["O", 0.4387, 0.6824, 0.3097], ["Al", 0.6032, 0.9221, 0.4756], ["Ba", 0.8325, 0.6604, 0.1444], ["O", 0.1153, 0.8698, 0.9573], ["O", 0.0005, 0.5875, 0.5982], ["O", 0.653, 0.7187, 0.2395], ["Al", 0.1439, 0.2907, 0.6335], ["Al", 0.3037, 0.1362, 0.7577], ["Al", 0.5491, 0.3445, 0.689], ["Al", 0.7848, 0.5152, 0.3796], ["O", 0.9008, 0.4723, 0.018], ["Al", 0.9258, 0.3983, 0.8817], ["O", 0.9323, 0.2461, 0.1338], ["O", 0.4888, 0.3168, 0.5338], ["O", 0.2628, 0.3351, 0.2893], ["O", 0.0105, 0.3607, 0.6023], ["Al", 0.9697, 0.9604, 0.9231], ["O", 0.486, 0.8931, 0.2217], ["Al", 0.568, 0.3768, 0.1375], ["Al", 0.5404, 0.9182, 0.9158], ["Al", 0.7102, 0.288, 0.9181], ["O", 0.8675, 0.2682, 0.9094], ["O", 0.5307, 0.9843, 0.7815], ["O", 0.5661, 0.5188, 0.1546], ["O", 0.7741, 0.5844, 0.6139], ["O", 0.4224, 0.1765, 0.4088], ["Al", 0.6998, 0.0281, 0.012], ["Al", 0.3539, 0.3286, 0.4295], ["O", 0.4026, 0.1635, 0.8699], ["Al", 0.1656, 0.7814, 0.5402], ["O", 0.073, 0.3923, 0.9146], ["O", 0.9818, 0.9825, 0.7745], ["O", 0.113, 0.145, 0.6375], ["O", 0.237, 0.3015, 0.5165], ["O", 0.914, 0.8209, 0.9491], ["O", 0.7074, 0.3361, 0.0639], ["Al", 0.9981, 0.6158, 0.4458], ["O", 0.6485, 0.8254, 0.5823], ["O", 0.3962, 0.1307, 0.1891], ["O", 0.5147, 0.3247, 0.2664], ["Al", 0.7597, 0.0251, 0.2658], ["Al", 0.5136, 0.1808, 0.2862], ["O", 0.2935, 0.7456, 0.4536], ["O", 0.603, 0.4591, 0.6143], ["Al", 0.8384, 0.3757, 0.1249], ["O", 0.6941, 0.9143, 0.9155], ["O", 0.4864, 0.3097, 0.0231], ["O", 0.0664, 0.741, 0.4395], ["O", 0.4609, 0.8946, 0.4574], ["O", 0.0514, 0.6604, 0.071], ["Al", 0.3693, 0.9776, 0.1715], ["Al", 0.1069, 0.6005, 0.7076], ["O", 0.6955, 0.9179, 0.3533], ["Al", 0.1912, 0.995, 0.9514], ["Al", 0.0471, 0.5261, 0.0057], ["Al", 0.3953, 0.8271, 0.3491], ["Al", 0.5393, 0.4503, 0.4789], ["O", 0.629, 0.528, 0.3887], ["O", 0.7232, 0.9409, 0.141], ["O", 0.6106, 0.0593, 0.5223], ["Al", 0.7815, 0.7895, 0.8903], ["Al", 0.1937, 0.3582, 0.0019], ["O", 0.1406, 0.1329, 0.229], ["O", 0.8525, 0.0498, 0.9923], ["Al", 0.3284, 0.6139, 0.3793], ["O", 0.2901, 0.4364, 0.9273], ["O", 0.3761, 0.1033, 0.6308], ["O", 0.3083, 0.0003, 0.0376], ["O", 0.5046, 0.5453, 0.9351], ["O", 0.5313, 0.0375, 0.0158], ["Al", 0.2528, 0.2146, 0.2011], ["Al", 0.5752, 0.6619, 0.9068], ["O", 0.4872, 0.7895, 0.9084], ["O", 0.8537, 0.4581, 0.765], ["O", 0.7121, 0.6856, 0.9623], ["Al", 0.1662, 0.4608, 0.267], ["O", 0.2234, 0.5898, 0.2828], ["O", 0.6538, 0.3777, 0.8078], ["Al", 0.4946, 0.1565, 0.5552], ["Al", 0.4443, 0.424, 0.9228], ["Ba", 0.7642, 0.9997, 0.6835], ["O", 0.2658, 0.2369, 0.0517], ["O", 0.0587, 0.6171, 0.8598], ["O", 0.0581, 0.4757, 0.3795], ["O", 0.8518, 0.4254, 0.4829], ["O", 0.9038, 0.0483, 0.267]]}, "run_times": ["r²SCAN and HSE06 on the channel's crystal in our DFT code (8 atoms): 64 s on 16 vCPUs (AMD EPYC).", "melt and quench of the insulator on the channel with PET-MAD, 10 runs (279 atoms): 726 to 1,341 s each on 16 vCPUs (AMD EPYC, Intel Xeon).", "r²SCAN relaxation of the stack in our DFT code, 10 runs (279 atoms): 305 to 734 s each on 16 vCPUs (AMD EPYC, Intel Xeon).", "melt, quench and vibrations of the glass with PET-MAD, on its energy's gradient, 6 runs (120 atoms): 2,258 to 3,999 s each on 4 vCPUs (AMD EPYC, Intel Xeon).", "r²SCAN relaxation of the glass in our DFT code, 6 runs (120 atoms): 71 to 182 s each on 16 vCPUs (AMD EPYC, Intel Xeon).", "levels of the glass in our DFT code, once with HSE06 and twice with dielectric-dependent PBE0, 6 runs (120 atoms): 143 to 210 s each on 16 vCPUs (AMD EPYC)."]}